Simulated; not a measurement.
{"formula": "BaCaMnTe3", "space_group": "Cmcm", "property": "relaxed structure and formation energy", "method": {"name": "r²SCAN+rVV10", "program": "our DFT code", "known_error": "On compounds with a large volume per atom in our tests, it missed measured formation enthalpies by 0.06 eV per atom and volumes by 1.7% on average. Its competing phases and elements may have used one too. Put on one zero, their energies agreed within 0.13 meV per atom in nine of ten, but about one magnetic run in fifty ended in another state."}, "notes": ["A learned potential took the relaxation's first steps, and DFT finished it. No distortion of lower symmetry was looked for, except any that an order of spins or orbitals brings, so the crystal may be unstable against one.", "The values with spin–orbit coupling rest on a further run, with no atom moved and the spins started along c. All the others leave it out.", "The hull is built from a list of measured and predicted phases of these elements, in the same method. Most of those were relaxed by a learned potential and then loosely by DFT, which in a few left the potential's cell as it was.", "In our tests the cohesive energies of 22 transition metals missed by 0.4 eV per atom on average, and a compound carries its elements' errors in proportion.", "A label such as Te1 counts that element's sites, in the structure's order.", "The formation energy is relative to bcc Ba, fcc Ca, antiferromagnetic δ-Mn (lower in r²SCAN+rVV10 than its usual form) and trigonal Te.", "Our list of phases has no other structure of this formula, so none was compared.", "Its gap is called direct or indirect in the zone of the magnetic cell, which is twice as large as the crystal's primitive cell and folds its bands.", "Without a U, the gap in r²SCAN+rVV10 of a compound with moments on an open d shell can be several times too narrow.", "With spin–orbit coupling a gap in r²SCAN+rVV10 is usually too narrow, so it needn't be nearer the real one than the gap without.", "r²SCAN+rVV10 can choose the wrong magnetic order, or give one to a crystal that really has none."], "caution": "Some of these results are doubtful; see the notes after them.", "values": {"formation_energy_eV_per_atom": -1.535, "energy_above_hull_meV_per_atom": 10, "cohesive_energy_eV_per_atom": 4.1, "band_gap_eV": 1.58, "gap_is_direct": false, "least_direct_gap_eV": 1.71, "density_g_per_cm3": 5.11, "volume_Å3_per_atom": 33.31, "magnetic_order": "antiferromagnetic", "kind_of_order_is_decided_in_this_method": true, "net_moment_μB_per_formula_unit": 0.0, "formation_energy_with_spin_orbit_eV_per_atom": -1.527, "band_gap_with_spin_orbit_eV": 1.37, "dimensions_of_bonding": 3, "is_polar": false, "nearest_neighbours_Å": {"Mn–Te": 2.7, "Ca–Te": 3.12, "Ba–Te": 3.52}, "neighbours": {"Ba": "8 Te (2 at 3.52, 4 at 3.54 and 2 at 4.04 Å) and 2 Mn at 3.97 Å [1 more Te at 4.83 Å]", "Ca": "6 Te (2 at 3.12 and 4 at 3.19 Å) [CaTe₆ octahedron]", "Mn": "4 Te (2 at 2.70 and 2 at 2.77 Å) [MnTe₄ tetrahedron]", "Te1": "2 Mn at 2.77 Å (111° apart), 2 Ca at 3.12 Å and 2 Ba at 3.52 Å", "Te2": "1 Mn at 2.70 Å, 2 Ca at 3.19 Å and 3 Ba (2 at 3.54 and 1 at 4.04 Å)"}, "shortest_distances_of_other_pairs_Å": {"Ca–Mn": 3.73}, "lowest_mixture_of_other_formulas": [{"formula": "Ba2MnTe3", "space_group": "Pnma", "share_of_atoms": 0.5, "formation_energy_eV_per_atom": -1.617, "structure_is_from": "the Materials Project"}, {"formula": "CaTe", "space_group": "Fm-3m", "share_of_atoms": 0.333, "formation_energy_eV_per_atom": -1.927, "structure_is_from": "the Materials Project"}, {"formula": "MnTe", "space_group": "P4/nmm", "share_of_atoms": 0.167, "formation_energy_eV_per_atom": -0.568, "structure_is_from": "our own calculations"}], "energy_above_that_mixture_meV_per_atom": 10}, "structure": {"cell": {"a": 4.559, "b": 15.016, "c": 11.677}, "sites": [["Ba", "4c", 0, 0.2487, 0.25], ["Ca", "4a", 0, 0, 0], ["Mn", "4c", 0, 0.532, 0.25], ["Te", "4c", 0, 0.9273, 0.25], ["Te", "8f", 0, 0.3604, 0.565]], "relaxed_in": "r²SCAN+rVV10", "before_relaxation": {"source": "a calculated one from the Open Quantum Materials Database", "space_group": "Cmcm", "cell": {"a": 4.592, "b": 15.127, "c": 11.772}, "sites": [["Ba", "4c", 0, 0.2488, 0.25], ["Ca", "4a", 0, 0, 0], ["Mn", "4c", 0, 0.5336, 0.25], ["Te", "4c", 0, 0.9285, 0.25], ["Te", "8f", 0, 0.3609, 0.5661]]}}, "repeats": [{"of": "relaxation and ground state", "report": ["VASP relaxed BaCaMnTe₃ again in r²SCAN+rVV10, from our DFT code's structure but with its own starting spins, with VASP's own PAW files and energies of the elements. Our DFT code's values are in brackets.", "It has space group Cmcm, with a = 4.563 Å (4.559 Å), b = 15.037 Å (15.016 Å), c = 11.693 Å (11.677 Å), and no atom shifted by more than 0.003 Å within the cell.", "Formation energy: −1.534 eV per atom (−1.535).", "Volume: 33.43 Å³ per atom (33.31).", "Gap: 1.58 eV (1.58).", "Net moment: 0.00 μB per formula unit (0.00).", "Largest site moment: 4.29 μB (4.28).", "Magnetism: antiferromagnetic, with no net moment. Spins are opposed in all of the Mn–Mn pairs at 4.56 Å and in none at 5.93 Å. The spins form alternating (110) layers, 4.4 Å apart. The moments within atomic spheres, whose radii are about 0.4 of each atom's shortest bond and so grow with it, are Mn ±4.29 μB.", "This is the lowest state found from nine collinear starts. On the structure relaxed from parallel spins, rougher runs with fewer k-points give the states these energies in meV per Mn, by the share of Mn–Mn pairs that are opposed: this order (all at 4.58 Å, none at 5.92 Å and half at 7.88 Å), −45; all at 4.58 Å, half at 5.92 Å and half at 7.88 Å, −42; all at 4.58 Å, all at 5.92 Å and half at 7.88 Å, −37; none at 4.58 Å, all at 5.92 Å and all at 7.88 Å, −22; parallel, 0. With each relaxed and with the full k-points, this state lies 47 meV per Mn below parallel spins. The list leaves out further states, from −21 up."], "run_times": {"this_calculation": ["The learned potential PET-OMat, finite-difference Hessian to precondition DFT's relaxation, 2 runs: 9 s (24 atoms) and 11 s (12 atoms) on 4 vCPUs."]}}], "notes_on_the_results": {"notes": ["The MnTe in the mixture lies 12 meV per atom below its usual form, which is in space group P6_3/mmc (COD 1537607).", "Its band edges weren't searched for again with spin–orbit coupling, so its gap with that may be too wide."]}, "run_times": {"relaxation_and_ground_state": ["The learned potential PET-OMat, first guess at the structure, which DFT may not use (12 atoms): 8 s on 4 vCPUs (AMD EPYC).", "Our DFT code, r²SCAN+rVV10 single point, 6 runs (12 atoms, spin-polarised): from 18 s (30 k-points, light settings) to 25 s (24 k-points, light settings) on 4 vCPUs (AMD EPYC), summing to 2.1 min.", "Our DFT code, r²SCAN+rVV10 single point, 9 runs (spin-polarised): from 8 s (24 atoms, 15 k-points, light settings) to 32 s (24 atoms, 48 k-points) on 16 vCPUs (AMD EPYC), summing to 2.0 min.", "Our DFT code, r²SCAN+rVV10 relaxation, 2 runs (spin-polarised, 5 steps): 13 s (12 atoms, 24 k-points) and 26 s (24 atoms, 12 k-points) on 16 vCPUs (AMD EPYC).", "Our DFT code, r²SCAN+rVV10 single point with band energies, 3 runs (24 atoms, spin-polarised): from 21 s (8 k-points, bands at 13 k-points) to 73 s (48 k-points, bands at 63 k-points) on 16 vCPUs (AMD EPYC), summing to 2.2 min.", "Our DFT code, r²SCAN+rVV10+SOC single point with band energies (24 atoms, 8 k-points, bands at 13 k-points): 9.4 min on 16 vCPUs (AMD EPYC).", "Together these used 4.0 vCPU-hours."]}}